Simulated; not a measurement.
{"subject": "A step of wet etching: the Si–C bond of Si(OH)₂F–CH₃, attacked in water by H₂SO₅, as an oxidant, with 3 further water molecules", "context": "The cluster is a free molecule that stands for one site of a low-k organosilicate, with no lattice to hold it. The etchant is met in sulfuric acid with H₂O₂. Clusters and etchants are crossed systematically, so this needn't be a workable etch, and one step's rate isn't a film's etch rate.", "cluster_smiles": "O[Si:1](O)(F)[CH3:2]", "etchant_smiles": "[OH:3][O:4]S(O)(=O)=O", "numbered_atoms": "1 is the centre, 2 leaves it, and 3 or an atom like it attacks, and parts from 4. Protons on N, O, S and halogens are free to move, so the names are of the starting forms.", "total_charge": 0, "method": {"search": "A learned potential (OrbMol-v2), with a correction for the solvent that we fitted to DFT, searched at random for the complexes, intermediates and saddles, with protons passing directly or by way of the other molecules. It kept only paths on which the named etchant breaks the named bond, though a water may bind the centre too, and which leave the cluster's other bonds whole. So an attack by another of the molecules, on another bond or on a capping group may be faster. Most of that search ran on a quicker network that we taught to copy the potential, which then refined the lowest. All structures are closed shells, so no path by way of radicals, or of the solid's own electrons and holes, was searched.", "structures_and_vibrations": "B3LYP-D4 in PySCF, in a C-PCM continuum of water with SMD's radii (but at least 2 Å for metals), then converged the lowest candidates, followed each saddle downhill to both its ends by relaxations in short steps, and gave the vibrations, by differences of its forces. Its basis is def2-SVP on H to F, and def2-TZVP on heavier atoms without the main groups' f functions, with diffuse functions on N, chalcogens and halogens. Every structure, vibration and energy here is from DFT or beyond. ", "energies": "Final energies are single points by PySCF, in the def2-TZVPD basis with density fitting, in SMD's continuum of water at 25 °C, with SMD18's radii for Br and I and at least 2 Å for each metal. Elements past Kr have def2's scalar-relativistic core potentials, and there is no other relativity, no spin–orbit coupling and no counterpoise correction. The second continuum is C-PCM, with 1.2 times the van der Waals radii (1.32 Å for H, and at least 2.4 Å for metals) and no surface tensions. The values in a vacuum are on the same structures. There most ions with two or more negative charges don't bind their last electrons, which only the basis holds in. CCSD(T) is a composite estimate of its basis limit in a vacuum, with ωB97M-V's solvation energy added: Hartree–Fock in quadruple zeta, MP2's correlation extrapolated from triple and quadruple zeta (both by PySCF), and Psi4's DLPNO-CCSD(T) less its local MP2 in triple zeta, with its normal cut-offs, but for a tight one on pairs and looser ones on triples. The bases are jun-cc-pV(n+d)Z for H, B to F and Al to Cl, cc-pwCVnZ for the d block, and aug-cc-pwCVnZ less its highest diffuse shell for the heavier p block, with core potentials from Cu on. The d block's outer cores and the heavier p block's d shells are correlated, and other cores are frozen. On 14 small reactions of ours, the local approximation was 0.014 eV (0.6% of their mean size) from canonical CCSD(T) on average, and at most 0.04 eV (3%), and bound every complex a little too weakly.", "charges_and_bond_orders": "Charges, Wiberg's bond orders (both in intrinsic atomic orbitals) and frontier levels are ωB97M-V's in SMD. Atoms are numbered by their lines in that point's own structure, and angles are in degrees.", "free_energies": "A free energy adds to each method's energy the zero-point and thermal terms of a rigid rotor and harmonic oscillator, with Grimme's free-rotor entropy for soft modes, at 1 mol/L. Each state is the lowest arrangement that was found for it, with no symmetry number or entropy of conformers, so values are for one bond. Changes of conformer and of hydrogen bonds, the moves of protons away from an intermediate's centre or within the reactants' and products' complexes, and a metal's uptake of water are all taken to be fast.", "barriers_and_rates": "The barrier is the largest rise in free energy along the path, from the separate reactants, their complex, or any intermediate that is reached before that rise's top. B3LYP-D4, with estimated thermal terms, judges which minima off the path are so reached. But where such a minimum seemed deep enough to raise the barrier, and its way in lay within about 30 kJ/mol of that top, ωB97M-V at 25 °C settles it for all methods. Every method's barrier is along the path that is lowest by ωB97M-V, which needn't be its own lowest. Rates are Eyring's, with no tunnelling or recrossing. The continuum is that of pure water at 25 °C at every temperature, which is a rough stand-in for a hot or concentrated bath, and its own entropy is counted in the energy. Bringing molecules together costs a gas's entropy here, so a barrier from the separate reactants probably grows too fast with temperature, by roughly 15 kJ/mol in 100 K, and these rates give no reliable activation energy."}, "known_errors": "These calculations missed their check against measurements, in every method. On 31 measured rates of molecules in water, ωB97M-V's barriers are 13 kJ/mol (17%) off on average, which is over a hundredfold in rate. It orders 49 of 53 clearly different pairs of molecules' rates rightly, but its differences are about as far off as the measured ones are large. Against 19 etch rates of Si, Ge and their compounds, each taken as one site's barrier, it's 27 kJ/mol (30%) off, and orders only 16 of 21 clear pairs rightly, so it doesn't predict selectivities. Its 22 activation energies are 30 kJ/mol (51%) too low on average. No molecule tested an oxidation, fluoride's attack on Si, or any bond of Si or Ge but Si–O, and nothing tested HfO₂, ZrO₂, a low-k film or any III–V compound but AlN. In our oxidations by peroxides, ωB97M-V is on average 14 kJ/mol (about 12% of the barrier) above CCSD(T) at 100 highest saddles whose O–O is over 1.7 Å, by up to 49, but on average level with it at 292 shorter ones. So a barrier with a long O–O is probably too high, and its choice between two mechanisms with unlike O–O lengths is unreliable. The products' complex is the lowest oxidised form that was found, which may lie further steps beyond the last saddle. In our own tests, three new searches in place of the one, with an earlier and less thorough way of following them up, moved 102 barriers by 4 kJ/mol (6%) on average, 13 of them by over 10, and by at most 26. Converging and vibrating the structures again in a triple-zeta basis on every atom moved 21 smaller cases' barriers by 1.2 kJ/mol (1.4%) on average, and by at most 4. The forces leave out the grid's response. Adding it, on a finer grid, moved 34 structures' free energies by 0.3 kJ/mol on average (0.4% of a typical barrier), and by at most 3.", "separate_reactants": {"about": "The zero of every level is the cluster alone at 1 mol/L, and the etchant together with its waters at 1 mol/L, each in the continuum. That leaves out the coming together of HSO₅⁻ and H₃O⁺ from a dilute bath, whose free energy is +20 kJ/mol by ωB97M-V at 1 mol/L, from three waters round each.", "cluster": {"centre": "Si2", "centre's_charge": 1.91, "centre's_neighbours": [{"atoms": "Si2–C1", "group": "CH₃, which leaves", "length_ang": 1.829, "bond_order": 0.83, "charge": -0.95}, {"atoms": "Si2–O3", "group": "OH", "length_ang": 1.637, "bond_order": 0.77, "charge": -0.91, "hydrogen_bonds_accepted": 0, "angle_from_the_leaving_atom": 110}, {"atoms": "Si2–O4", "group": "OH", "length_ang": 1.637, "bond_order": 0.77, "charge": -0.91, "hydrogen_bonds_accepted": 0, "angle_from_the_leaving_atom": 110}, {"atoms": "Si2–F5", "group": "F", "length_ang": 1.627, "bond_order": 0.61, "charge": -0.6, "hydrogen_bonds_accepted": 0, "angle_from_the_leaving_atom": 110}], "highest_filled_eV": -11.756, "lowest_empty_eV": 0.713}, "etchant_with_its_waters": {"molecules": "HSO₅⁻ + H₃O⁺ + 2 H₂O", "highest_filled_eV": -10.793}}, "mechanism": "oxidation in several steps", "lowest_path_found": [{"point": "the reactants' complex", "molecules": "HSO₅⁻ + SiCH₅O₂F + H₃O⁺ + 2 H₂O", "free_energy_at_25_C_kJ_per_mol": {"ωB97M-V": 16.8, "PBE0-D3(BJ)": 9.2, "r²SCAN-D4": 10.7, "LC-ωPBE-D3(BJ)": 16.1, "ωB97M-V in C-PCM": 15.1}, "energy_without_thermal_terms_by_ωB97M-V_kJ_per_mol": -40.9, "centre": "Si2", "centre's_charge": 1.92, "centre's_neighbours": [{"atoms": "Si2–C5", "group": "CH₃, which leaves", "length_ang": 1.828, "bond_order": 0.83, "charge": -0.95}, {"atoms": "Si2–O1", "group": "OH", "length_ang": 1.629, "bond_order": 0.78, "charge": -0.89, "hydrogen_bonds_accepted": 1, "angle_from_the_leaving_atom": 112}, {"atoms": "Si2–O3", "group": "OH", "length_ang": 1.654, "bond_order": 0.71, "charge": -0.87, "hydrogen_bonds_accepted": 1, "angle_from_the_leaving_atom": 115}, {"atoms": "Si2–F4", "group": "F", "length_ang": 1.621, "bond_order": 0.62, "charge": -0.59, "hydrogen_bonds_accepted": 0, "angle_from_the_leaving_atom": 109}]}, {"point": "saddle 1", "what": "Between the two ends of its descents, Si2–O6 forms, H16 moves from O13 to O3 and H23 moves from O6 to O12.", "unstable_mode_per_cm": "309i", "that_mode_mostly_changes": ["O12–H23", "O6–H23"], "free_energy_at_25_C_kJ_per_mol": {"ωB97M-V": 60.8, "PBE0-D3(BJ)": 57.7, "r²SCAN-D4": 48.1, "LC-ωPBE-D3(BJ)": 58.8, "ωB97M-V in C-PCM": 59.5}, "energy_without_thermal_terms_by_ωB97M-V_kJ_per_mol": 16.2, "note": "By ωB97M-V, with the thermal terms, it lies under a neighbouring minimum, and so is no barrier from that side.", "centre": "Si2", "centre's_charge": 1.86, "centre's_neighbours": [{"atoms": "Si2–C5", "group": "CH₃, which leaves", "length_ang": 1.849, "bond_order": 0.81, "charge": -0.93}, {"atoms": "Si2–O1", "group": "OH", "length_ang": 1.645, "bond_order": 0.78, "charge": -0.9, "hydrogen_bonds_accepted": 0, "angle_from_the_leaving_atom": 124}, {"atoms": "Si2–O3", "group": "OH₂", "length_ang": 1.727, "bond_order": 0.57, "charge": -0.72, "hydrogen_bonds_accepted": 0, "angle_from_the_leaving_atom": 118}, {"atoms": "Si2–F4", "group": "F", "length_ang": 1.658, "bond_order": 0.55, "charge": -0.63, "hydrogen_bonds_accepted": 0, "angle_from_the_leaving_atom": 99}, {"atoms": "Si2–O6", "group": "OH(O)", "length_ang": 2.077, "bond_order": 0.3, "charge": -0.42, "hydrogen_bonds_accepted": 0, "angle_from_the_leaving_atom": 85}], "other_changing_bonds": [{"atoms": "O3–H16", "length_ang": 1.058, "bond_order": 0.58}, {"atoms": "O6–H23", "length_ang": 1.162, "bond_order": 0.46}, {"atoms": "O12–H23", "length_ang": 1.259, "bond_order": 0.37}, {"atoms": "O13–H16", "length_ang": 1.431, "bond_order": 0.24}], "other_imaginary_modes_counted_as_real_per_cm": ["60i"]}, {"point": "intermediate 1", "what": "an adduct", "molecules": "SiCH₆SO₇F⁻ + H₃O⁺ + 2 H₂O", "free_energy_at_25_C_kJ_per_mol": {"ωB97M-V": 66.4, "PBE0-D3(BJ)": 65.3, "r²SCAN-D4": 56.6, "LC-ωPBE-D3(BJ)": 67.8, "ωB97M-V in C-PCM": 64.5}, "energy_without_thermal_terms_by_ωB97M-V_kJ_per_mol": 4.5, "centre": "Si2", "centre's_charge": 1.85, "centre's_neighbours": [{"atoms": "Si2–C5", "group": "CH₃, which leaves", "length_ang": 1.857, "bond_order": 0.79, "charge": -0.93}, {"atoms": "Si2–O1", "group": "OH", "length_ang": 1.669, "bond_order": 0.73, "charge": -0.86, "hydrogen_bonds_accepted": 1, "angle_from_the_leaving_atom": 124}, {"atoms": "Si2–O3", "group": "OH₂", "length_ang": 1.786, "bond_order": 0.5, "charge": -0.68, "hydrogen_bonds_accepted": 0, "angle_from_the_leaving_atom": 119}, {"atoms": "Si2–F4", "group": "F", "length_ang": 1.693, "bond_order": 0.52, "charge": -0.64, "hydrogen_bonds_accepted": 0, "angle_from_the_leaving_atom": 96}, {"atoms": "Si2–O6", "group": "O(O)", "length_ang": 1.824, "bond_order": 0.47, "charge": -0.52, "hydrogen_bonds_accepted": 1, "angle_from_the_leaving_atom": 89}]}, {"point": "saddle 2", "what": "Between the two ends of its descents, C5–O6 forms, Si2–C5 breaks, O6–O7 breaks and H21 moves from O3 to O11.", "unstable_mode_per_cm": "560i", "that_mode_mostly_changes": ["O6–O7", "C5–O6"], "free_energy_at_25_C_kJ_per_mol": {"ωB97M-V": 147.0, "PBE0-D3(BJ)": 125.6, "r²SCAN-D4": 87.6, "LC-ωPBE-D3(BJ)": 167.1, "ωB97M-V in C-PCM": 140.8}, "energy_without_thermal_terms_by_ωB97M-V_kJ_per_mol": 91.2, "centre": "Si2", "centre's_charge": 1.89, "centre's_neighbours": [{"atoms": "Si2–C5", "group": "CH₃, which leaves", "length_ang": 1.975, "bond_order": 0.55, "charge": -0.8}, {"atoms": "Si2–O1", "group": "OH", "length_ang": 1.668, "bond_order": 0.71, "charge": -0.87, "hydrogen_bonds_accepted": 1, "angle_from_the_leaving_atom": 121}, {"atoms": "Si2–O3", "group": "OH", "length_ang": 1.686, "bond_order": 0.66, "charge": -0.83, "hydrogen_bonds_accepted": 1, "angle_from_the_leaving_atom": 122}, {"atoms": "Si2–F4", "group": "F", "length_ang": 1.672, "bond_order": 0.54, "charge": -0.62, "hydrogen_bonds_accepted": 0, "angle_from_the_leaving_atom": 91}, {"atoms": "Si2–O6", "group": "O(O)", "length_ang": 1.724, "bond_order": 0.53, "charge": -0.49, "hydrogen_bonds_accepted": 1, "angle_from_the_leaving_atom": 72}], "other_changing_bonds": [{"atoms": "O3–H21", "length_ang": 1.464, "bond_order": 0.21}, {"atoms": "C5–O6", "length_ang": 2.19, "bond_order": 0.29}, {"atoms": "O6–O7", "length_ang": 1.764, "bond_order": 0.58}, {"atoms": "O11–H21", "length_ang": 1.049, "bond_order": 0.61}]}, {"point": "the products' complex", "molecules": "SiCH₅O₃F + HSO₄⁻ + H₃O⁺ + 2 H₂O", "free_energy_at_25_C_kJ_per_mol": {"ωB97M-V": -317.8, "PBE0-D3(BJ)": -317.7, "r²SCAN-D4": -314.1, "LC-ωPBE-D3(BJ)": -319.8, "ωB97M-V in C-PCM": -317.9}, "energy_without_thermal_terms_by_ωB97M-V_kJ_per_mol": -387.7, "centre": "Si2", "centre's_charge": 2.0, "centre's_neighbours": [{"atoms": "Si2–C5", "group": "CH₃(O), which leaves", "length_ang": 2.735, "bond_order": 0, "charge": -0.22}, {"atoms": "Si2–O1", "group": "OH", "length_ang": 1.613, "bond_order": 0.8, "charge": -0.92, "hydrogen_bonds_accepted": 0}, {"atoms": "Si2–O3", "group": "OH", "length_ang": 1.623, "bond_order": 0.77, "charge": -0.9, "hydrogen_bonds_accepted": 1}, {"atoms": "Si2–F4", "group": "F", "length_ang": 1.6, "bond_order": 0.64, "charge": -0.58, "hydrogen_bonds_accepted": 0}, {"atoms": "Si2–O6", "group": "O(C)", "length_ang": 1.638, "bond_order": 0.7, "charge": -0.74, "hydrogen_bonds_accepted": 1}]}], "barrier": {"at_25_C_kJ_per_mol": {"ωB97M-V": 147.0, "PBE0-D3(BJ)": 125.6, "r²SCAN-D4": 87.6, "LC-ωPBE-D3(BJ)": 167.1, "ωB97M-V in C-PCM": 140.8}, "range_over_the_methods_kJ_per_mol": 79.5, "that_range_as_percent_of_ωB97M-V's_barrier": 54, "by_ωB97M-V_it_runs": "from the separate reactants to saddle 2", "its_parts_by_ωB97M-V_kJ_per_mol": {"energy_in_a_vacuum": -1.5, "the_continuum": 92.7, "zero_point_energy": 1.4, "thermal_enthalpy": -1.9, "minus_T_times_entropy": 56.3}, "the_same_rise_by_the_structures'_B3LYP-D4_kJ_per_mol": 121.3}, "rates": [{"celsius": 25, "barrier_by_ωB97M-V_kJ_per_mol": 147.0, "log10_of_the_rate_per_second_with_1_mol_per_L_of_etchant_with_its_parts_together": {"ωB97M-V": -13.0, "PBE0-D3(BJ)": -9.2, "r²SCAN-D4": -2.6, "LC-ωPBE-D3(BJ)": -16.5, "ωB97M-V in C-PCM": -11.9}}, {"celsius": 80, "barrier_by_ωB97M-V_kJ_per_mol": 157.8, "log10_of_the_rate_per_second_with_1_mol_per_L_of_etchant_with_its_parts_together": {"ωB97M-V": -10.5, "PBE0-D3(BJ)": -7.3, "r²SCAN-D4": -1.7, "LC-ωPBE-D3(BJ)": -13.5, "ωB97M-V in C-PCM": -9.6}}, {"celsius": 130, "barrier_by_ωB97M-V_kJ_per_mol": 167.7, "log10_of_the_rate_per_second_with_1_mol_per_L_of_etchant_with_its_parts_together": {"ωB97M-V": -8.8, "PBE0-D3(BJ)": -6.0, "r²SCAN-D4": -1.1, "LC-ωPBE-D3(BJ)": -11.4, "ωB97M-V in C-PCM": -8.0}}], "another_path": {"mechanism": "oxidation in several steps", "points": ["the reactants' complex", {"point": "saddle 3", "what": "Between the two ends of its descents, Si2–O6 forms and H22 moves from O6 to O14.", "unstable_mode_per_cm": "445i", "that_mode_mostly_changes": ["O14–H22", "O6–H22"], "free_energy_at_25_C_kJ_per_mol": {"ωB97M-V": 72.3, "PBE0-D3(BJ)": 68.9, "r²SCAN-D4": 57.5, "LC-ωPBE-D3(BJ)": 72.2, "ωB97M-V in C-PCM": 74.0}, "energy_without_thermal_terms_by_ωB97M-V_kJ_per_mol": 18.6, "centre": "Si2", "centre's_charge": 1.85, "centre's_neighbours": [{"atoms": "Si2–C5", "group": "CH₃, which leaves", "length_ang": 1.856, "bond_order": 0.8, "charge": -0.93}, {"atoms": "Si2–O1", "group": "OH", "length_ang": 1.671, "bond_order": 0.72, "charge": -0.87, "hydrogen_bonds_accepted": 1, "angle_from_the_leaving_atom": 121}, {"atoms": "Si2–O3", "group": "OH", "length_ang": 1.689, "bond_order": 0.66, "charge": -0.82, "hydrogen_bonds_accepted": 1, "angle_from_the_leaving_atom": 120}, {"atoms": "Si2–F4", "group": "F", "length_ang": 1.688, "bond_order": 0.53, "charge": -0.64, "hydrogen_bonds_accepted": 0, "angle_from_the_leaving_atom": 97}, {"atoms": "Si2–O6", "group": "OH(O)", "length_ang": 2.027, "bond_order": 0.31, "charge": -0.42, "hydrogen_bonds_accepted": 0, "angle_from_the_leaving_atom": 85}], "other_changing_bonds": [{"atoms": "O6–H22", "length_ang": 1.188, "bond_order": 0.44}, {"atoms": "O14–H22", "length_ang": 1.236, "bond_order": 0.4}]}, {"point": "intermediate 2", "what": "an adduct", "molecules": "SiCH₅SO₇F²⁻ + 2 H₃O⁺ + H₂O", "free_energy_at_25_C_kJ_per_mol": {"ωB97M-V": 69.7, "PBE0-D3(BJ)": 66.0, "r²SCAN-D4": 55.7, "LC-ωPBE-D3(BJ)": 68.4, "ωB97M-V in C-PCM": 72.2}, "energy_without_thermal_terms_by_ωB97M-V_kJ_per_mol": 12.0, "centre": "Si2", "centre's_charge": 1.84, "centre's_neighbours": [{"atoms": "Si2–C5", "group": "CH₃, which leaves", "length_ang": 1.868, "bond_order": 0.77, "charge": -0.93}, {"atoms": "Si2–O1", "group": "OH", "length_ang": 1.702, "bond_order": 0.65, "charge": -0.83, "hydrogen_bonds_accepted": 1, "angle_from_the_leaving_atom": 123}, {"atoms": "Si2–O3", "group": "OH", "length_ang": 1.714, "bond_order": 0.62, "charge": -0.81, "hydrogen_bonds_accepted": 1, "angle_from_the_leaving_atom": 121}, {"atoms": "Si2–F4", "group": "F", "length_ang": 1.727, "bond_order": 0.48, "charge": -0.66, "hydrogen_bonds_accepted": 0, "angle_from_the_leaving_atom": 93}, {"atoms": "Si2–O6", "group": "O(O)", "length_ang": 1.8, "bond_order": 0.5, "charge": -0.56, "hydrogen_bonds_accepted": 0, "angle_from_the_leaving_atom": 88}]}, {"point": "saddle 4", "what": "Between the two ends of its descents, C5–O6 forms, Si2–C5 breaks, O6–O7 breaks, H20 moves from O13 to O14 and H23 moves from O12 to O9.", "unstable_mode_per_cm": "560i", "that_mode_mostly_changes": ["O6–O7", "C5–O6"], "free_energy_at_25_C_kJ_per_mol": {"ωB97M-V": 149.6, "PBE0-D3(BJ)": 124.6, "r²SCAN-D4": 85.8, "LC-ωPBE-D3(BJ)": 167.5, "ωB97M-V in C-PCM": 153.8}, "energy_without_thermal_terms_by_ωB97M-V_kJ_per_mol": 95.4, "centre": "Si2", "centre's_charge": 1.9, "centre's_neighbours": [{"atoms": "Si2–C5", "group": "CH₃, which leaves", "length_ang": 1.997, "bond_order": 0.51, "charge": -0.77}, {"atoms": "Si2–O1", "group": "OH", "length_ang": 1.673, "bond_order": 0.7, "charge": -0.86, "hydrogen_bonds_accepted": 1, "angle_from_the_leaving_atom": 123}, {"atoms": "Si2–O3", "group": "OH", "length_ang": 1.69, "bond_order": 0.65, "charge": -0.83, "hydrogen_bonds_accepted": 1, "angle_from_the_leaving_atom": 122}, {"atoms": "Si2–F4", "group": "F", "length_ang": 1.679, "bond_order": 0.53, "charge": -0.63, "hydrogen_bonds_accepted": 0, "angle_from_the_leaving_atom": 90}, {"atoms": "Si2–O6", "group": "O(O)", "length_ang": 1.688, "bond_order": 0.59, "charge": -0.53, "hydrogen_bonds_accepted": 0, "angle_from_the_leaving_atom": 71}], "other_changing_bonds": [{"atoms": "C5–O6", "length_ang": 2.148, "bond_order": 0.33}, {"atoms": "O6–O7", "length_ang": 1.803, "bond_order": 0.53}, {"atoms": "O9–H23", "length_ang": 1.481, "bond_order": 0.21}, {"atoms": "O12–H23", "length_ang": 1.04, "bond_order": 0.61}, {"atoms": "O13–H20", "length_ang": 1.357, "bond_order": 0.3}, {"atoms": "O14–H20", "length_ang": 1.098, "bond_order": 0.54}]}, "the products' complex"], "barrier_at_25_C_kJ_per_mol": {"ωB97M-V": 149.6, "PBE0-D3(BJ)": 124.6, "r²SCAN-D4": 85.8, "LC-ωPBE-D3(BJ)": 167.5, "ωB97M-V in C-PCM": 153.8}}, "net_reaction": {"about": "That bond's reaction with the neutral reagent, between separate molecules in the continuum with no explicit water, each at 1 mol/L but for water, which is pure. The path's own products may differ from these, as by taking up water. Against eight measured equilibria, ωB97M-V's net reactions are 28 kJ/mol (109%) too favourable for the four in which HF replaces a borate's OH, and 6 (47%) off on average for the rest.", "smiles": "C[Si](O)(O)F + O=S(=O)(O)OO >> CO[Si](O)(O)F + O=S(=O)(O)O", "free_energy_at_25_C_kJ_per_mol": {"ωB97M-V": -342.8, "PBE0-D3(BJ)": -336.7, "r²SCAN-D4": -332.8, "LC-ωPBE-D3(BJ)": -345.0, "CCSD(T)": -351.3, "ωB97M-V in C-PCM": -344.0}, "energy_without_thermal_terms_by_ωB97M-V_kJ_per_mol": -350.6}, "other_saddles_or_held_points": {"about": "These are the structures' own B3LYP-D4 energies, with no thermal terms, above the reactants' complex. None is on the paths above.", "list": [{"between": ["the reactants' complex", "an adduct"], "is_a_saddle": true, "energy_kJ_per_mol": 61.6, "changing_bonds_ang": ["Si–O 2.37"]}, {"between": ["the reactants' complex", "the products' complex"], "is_a_saddle": true, "energy_kJ_per_mol": 138.1, "changing_bonds_ang": ["Si–C 1.97", "C–O 2.21", "O–O 1.75", "O–H 1.08", "O–H 1.40"]}]}, "starts_in_the_search": 7850, "series": ["Si–CH₃, with OH or F on the centre, in which what changes is the number of F groups on the centre", "Si(OH)₂F–CH₃ with each etchant"], "structures_ang": {"the separate cluster": ["C 1.199 0.832 0.061", "Si -0.300 -0.211 0.174", "O -0.021 -1.671 -0.510", "O -1.580 0.573 -0.477", "F -0.668 -0.489 1.735", "H 2.050 0.339 0.557", "H 1.465 1.008 -0.993", "H 1.029 1.806 0.545", "H -0.723 -2.337 -0.564", "H -2.451 0.149 -0.529"], "the reactants' complex": ["O -0.737 1.023 1.286", "Si 0.519 2.059 1.307", "O 1.817 1.241 0.689", "F 0.891 2.385 2.850", "C 0.117 3.619 0.442", "O -2.257 0.805 -0.934", "O -1.352 -0.042 -1.666", "S -1.998 -1.564 -1.841", "O -0.904 -2.175 -2.580", "O -2.186 -2.084 -0.492", "O -3.229 -1.410 -2.582", "O 1.870 -1.403 0.564", "O 1.751 -2.199 -1.826", "O -0.491 -1.623 1.573", "H -0.640 0.063 1.535", "H 2.684 1.673 0.629", "H -0.739 4.117 0.924", "H 0.978 4.305 0.466", "H -0.140 3.417 -0.609", "H -1.759 0.914 -0.077", "H 1.829 -1.737 -0.426", "H -0.689 -2.142 2.368", "H 1.936 -0.401 0.558", "H 2.081 -3.107 -1.920", "H 0.805 -2.230 -2.102", "H 0.968 -1.602 0.994", "H -1.128 -1.902 0.870"], "saddle 1": ["O 2.246 0.679 0.776", "Si 1.574 -0.684 0.146", "O 1.113 -0.605 -1.516", "F 3.027 -1.362 -0.279", "C 0.903 -2.075 1.163", "O -0.299 0.173 0.411", "O -0.472 1.487 -0.164", "S -1.652 1.421 -1.340", "O -1.586 2.778 -1.823", "O -2.884 1.042 -0.675", "O -1.169 0.400 -2.271", "O -1.165 0.561 2.637", "O 2.557 -1.149 -3.468", "O -3.478 1.628 2.007", "H 1.658 1.361 1.129", "H 1.760 -0.848 -2.318", "H -0.008 -1.845 1.732", "H 1.684 -2.401 1.867", "H 0.686 -2.922 0.492", "H 2.996 -2.012 -3.382", "H 0.225 -0.267 -1.849", "H -2.073 0.977 2.492", "H -0.699 0.321 1.492", "H 3.278 -0.504 -3.570", "H -1.311 -0.278 3.105", "H -3.529 2.582 2.174", "H -3.382 1.540 1.034"], "intermediate 1": ["O 2.142 0.573 -0.217", "Si 1.541 -0.912 -0.687", "O 0.949 -1.048 -2.368", "F 3.025 -1.429 -1.316", "C 1.309 -2.355 0.458", "O -0.154 -0.361 -0.298", "O -0.522 0.898 -0.929", "S -1.868 0.672 -1.860", "O -2.013 1.994 -2.418", "O -2.931 0.243 -0.970", "O -1.479 -0.368 -2.821", "O -0.774 0.399 2.108", "O 1.172 2.027 1.910", "O -3.043 1.448 1.567", "H 3.092 0.696 -0.367", "H 1.537 -1.274 -3.109", "H 0.430 -2.276 1.111", "H 2.209 -2.462 1.086", "H 1.216 -3.275 -0.142", "H 1.816 1.994 2.635", "H -0.003 -0.839 -2.658", "H -1.689 0.854 1.978", "H -0.035 1.119 2.155", "H 1.599 1.555 1.152", "H -0.575 -0.052 1.224", "H -3.171 1.062 0.673", "H -3.780 1.115 2.103"], "saddle 2": ["O 2.348 0.262 -0.166", "Si 1.518 -1.084 -0.696", "O 1.039 -1.050 -2.312", "F 2.873 -2.021 -0.983", "C 0.807 -2.419 0.573", "O -0.030 -0.537 -0.170", "O -0.482 1.010 -0.888", "S -1.727 0.781 -1.760", "O -1.985 2.022 -2.447", "O -2.825 0.254 -0.979", "O -1.306 -0.299 -2.791", "O -0.544 0.563 2.155", "O 1.464 2.049 1.725", "O -2.869 1.489 1.614", "H 3.313 0.227 -0.254", "H 1.636 -1.393 -2.993", "H -0.144 -2.337 1.109", "H 1.632 -2.453 1.302", "H 0.781 -3.314 -0.069", "H 1.833 1.477 1.004", "H -0.319 -0.631 -2.665", "H -1.471 0.989 2.013", "H 0.201 1.278 2.070", "H 1.260 2.899 1.304", "H -0.389 0.004 1.335", "H -3.047 1.051 0.756", "H -3.567 1.181 2.214"], "the products' complex": ["O 1.380 0.774 1.506", "Si 1.765 0.587 -0.049", "O 1.570 -0.905 -0.656", "F 3.333 0.896 -0.124", "C 0.725 3.019 -0.746", "O 0.948 1.619 -1.025", "O -0.956 0.699 -2.632", "S -1.906 -0.188 -1.718", "O -1.067 -1.331 -1.278", "O -2.304 0.639 -0.582", "O -2.982 -0.580 -2.595", "O 1.396 -2.902 1.343", "O -1.236 0.239 1.941", "O -1.047 -2.238 1.216", "H 0.435 0.633 1.771", "H 0.664 -1.155 -0.962", "H 1.687 3.548 -0.683", "H 0.134 3.427 -1.575", "H 0.171 3.133 0.196", "H -0.198 1.069 -2.089", "H -1.154 -2.002 0.246", "H 1.724 -2.344 0.605", "H -0.062 -2.562 1.317", "H -1.756 0.570 2.690", "H -1.707 0.514 1.119", "H 1.571 -3.819 1.079", "H -1.129 -1.339 1.684"], "saddle 3": ["O -1.134 -0.544 1.688", "Si -0.598 -1.491 0.421", "O -1.483 -1.395 -1.014", "F -1.414 -2.876 0.937", "C 1.109 -2.220 0.410", "O 0.294 0.200 -0.253", "O -0.608 1.328 -0.348", "S -0.013 2.477 -1.394", "O 0.171 1.792 -2.677", "O 1.237 2.942 -0.830", "O -1.115 3.409 -1.357", "O -0.859 -0.488 -3.249", "O 0.487 0.967 3.331", "O 2.016 1.055 1.222", "H -1.750 -1.003 2.281", "H -2.166 -2.079 -1.108", "H 1.419 -2.407 1.451", "H 1.876 -1.601 -0.073", "H 1.072 -3.193 -0.105", "H 2.169 1.960 0.894", "H -1.666 -0.382 -3.785", "H 1.155 0.589 0.467", "H -0.476 0.439 -3.072", "H 0.054 1.803 3.562", "H -0.179 0.463 2.804", "H -1.131 -0.885 -2.310", "H 1.535 1.138 2.106"], "intermediate 2": ["O 0.049 -0.226 2.074", "Si 0.395 -1.380 0.872", "O -0.953 -2.200 0.203", "F 0.483 -2.598 2.094", "C 2.130 -1.710 0.263", "O 0.246 -0.105 -0.391", "O -1.027 0.615 -0.337", "S -1.278 1.380 -1.755", "O -1.380 0.334 -2.778", "O -0.134 2.250 -1.986", "O -2.522 2.057 -1.465", "O -1.726 -2.146 -2.123", "O 0.363 2.256 2.113", "O 1.547 2.994 0.038", "H 0.027 -0.579 2.976", "H -1.201 -3.017 0.663", "H 2.840 -1.529 1.087", "H 2.431 -1.095 -0.596", "H 2.220 -2.772 -0.017", "H 0.853 2.588 1.237", "H -2.673 -2.371 -2.154", "H 1.670 3.956 0.010", "H -1.633 -1.181 -2.421", "H -0.516 2.674 2.141", "H 0.223 1.216 2.065", "H -1.395 -2.186 -1.086", "H 0.963 2.774 -0.727"], "saddle 4": ["O -0.371 -0.659 2.132", "Si -0.096 -1.553 0.745", "O -1.498 -2.012 -0.078", "F 0.040 -3.021 1.549", "C 1.716 -1.820 -0.050", "O 0.274 -0.242 -0.252", "O -1.021 1.014 -0.269", "S -0.825 1.863 -1.543", "O -1.001 0.976 -2.719", "O 0.545 2.413 -1.542", "O -1.846 2.899 -1.474", "O -2.044 -1.299 -2.418", "O 0.820 1.693 2.509", "O 2.107 2.223 0.488", "H -0.513 -1.163 2.948", "H -1.904 -2.853 0.182", "H 2.311 -1.918 0.872", "H 2.219 -1.131 -0.734", "H 1.565 -2.790 -0.550", "H 1.520 2.001 1.388", "H -3.010 -1.229 -2.517", "H 1.477 2.298 -0.314", "H -1.637 -0.350 -2.546", "H 0.128 2.359 2.651", "H 0.343 0.825 2.378", "H -1.838 -1.609 -1.436", "H 2.540 3.087 0.604"]}, "run_times": ["search by a learned potential (OrbMol-v2) plus a model of solvation (27 atoms): 891 s on 32 vCPUs (AMD EPYC).", "convergence of saddles, with the descents to their ends, by B3LYP-D4 in C-PCM water, in PySCF, 12 runs (27 atoms): 118 to 1,249 s each on 8 vCPUs (AMD EPYC, Intel Xeon).", "relaxation of the lowest candidates by B3LYP-D4 in C-PCM water, in PySCF, 5 runs (17 to 27 atoms): 199 to 633 s each on 8 vCPUs (AMD EPYC).", "vibrations by B3LYP-D4 in C-PCM water, in PySCF, 8 runs (27 atoms): 650 to 1,027 s each on 32 vCPUs (AMD EPYC, Intel Xeon).", "def2-TZVPD single points in PySCF, in four functionals in SMD water, and in ωB97M-V also in C-PCM and a vacuum, 9 runs (27 atoms): 613 to 1,115 s each on 8 vCPUs (AMD EPYC, Intel Xeon).", "search by a learned potential (OrbMol-v2) plus a model of solvation, 3 runs (7 to 10 atoms): 141 to 195 s each on 4 vCPUs (AMD EPYC).", "relaxation of the lowest candidates by B3LYP-D4 in C-PCM water, in PySCF, 4 runs (7 to 11 atoms): 51 to 103 s each on 4 vCPUs (AMD EPYC).", "vibrations by B3LYP-D4 in C-PCM water, in PySCF, 4 runs (7 to 11 atoms): 86 to 179 s each on 4 vCPUs (AMD EPYC, Intel Xeon).", "search by a learned potential (OrbMol-v2) plus a model of solvation, 2 runs (11 to 17 atoms): 79 to 750 s each on 16 vCPUs (AMD EPYC, Intel Xeon).", "vibrations by B3LYP-D4 in C-PCM water, in PySCF (17 atoms): 281 s on 16 vCPUs (AMD EPYC).", "def2-TZVPD single points in PySCF, in four functionals in SMD water, and in ωB97M-V also in C-PCM and a vacuum, 5 runs (7 to 17 atoms): 83 to 347 s each on 4 vCPUs (AMD EPYC, Intel Xeon)."]}